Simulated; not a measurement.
{"formula": "V2O5", "space_group": "P2_1/m", "property": "point defect", "of": {"defect": "interstitial Li"}, "method": {"name": "HSE06 supercell at one k-point, with the atoms held where r²SCAN+rVV10 left them after a search in PBEsol, and corrected for its size", "program": "VASP 6.6.1, with our DFT code for the band gap and the permittivities, and pydefect 0.10.1 for the correction", "known_error": "This sort of defect wasn't checked systematically, but donors' levels deeper than 0.1 eV were 0.3 eV from measured ones on average, and anion vacancies' 0.5 eV."}, "notes": ["Charges from +1 to −1 were calculated, in a supercell of 84 atoms whose images lie 10.0 Å apart. There, at one mean-value k-point, away from Γ, VASP relaxed nine defect structures with PBEsol, and then, with r²SCAN+rVV10, the best at each charge that the defect held. A relaxation stops, often at its first step in the second functional, once it is predicted to gain under 4 meV more in the first or 8 meV in the second, and that gain is counted. One that runs out of steps may have up to 50 meV left. The size correction (after Kumagai and Oba) uses a static permittivity of 6 to 48 by axis.", "Only its likeliest places were calculated, so a lower one may have been missed. Only the nearest neighbours are listed, so longer bonds may be left out.", "In such a compound of V, HSE06's gap may be too wide as well as too narrow, and the levels' depths err with it.", "The remaining notes are on the crystal's structure and ground state.", "The measured crystal that matches it was made under high pressure, and may be only metastable at normal pressure.", "A real form can lie above another if it is made at high pressure or temperature. DFT can also misrank two forms, as r²SCAN puts rutile above anatase, and hcp Co above bcc.", "The gap in r²SCAN+rVV10 is typically 20 to 30% too narrow, by our tests."], "caution": "Some of these results are doubtful; see the notes after them.", "structure": {"cell": {"a": 6.261, "b": 3.537, "c": 7.043, "beta": 90.46}, "sites": [["V", "2e", 0.1953, 0.25, 0.4002], ["V", "2e", 0.742, 0.25, 0.2181], ["O", "2e", 0.0369, 0.25, 0.1983], ["O", "2e", 0.261, 0.25, 0.6958], ["O", "2e", 0.4397, 0.25, 0.3242], ["O", "2e", 0.6765, 0.25, 0.0038], ["O", "2e", 0.8542, 0.25, 0.5325]], "relaxed_in": "r²SCAN+rVV10", "starting_structure": "a measured one from the Crystallography Open Database"}, "values": {"host_band_gap_eV": 2.89, "stable_charges": [1, 0], "further_charges_may_be_stable": true, "transition_levels": [{"charges": "+1/0", "above_valence_band_eV": 2.5, "below_conduction_band_eV": 0.39}]}, "ground_state": {"method": "r²SCAN+rVV10", "program": "our DFT code", "energy_above_hull_meV_per_atom": 16, "magnetic_order": "none"}, "notes_on_the_results": {"notes": ["VASP then ran HSE06 on two of the defect's structures and on the perfect cell, with the atoms held. Those are the states that were stable in r²SCAN or might become so, and the hybrid hasn't tested any other charge. The valence-band top is the perfect cell's highest level, moved by r²SCAN's step from its k-point to the true top, and the gap of 2.9 eV is HSE06's by our DFT code.", "As the Fermi level rises through the gap, the defect's charge goes from +1 to 0. (+1/0) lies 2.50 eV above the valence-band top and 0.39 eV below the conduction-band bottom. No negative state was found to be stable in the gap (but no starting structure put a second electron into the first one's distortion).", "Counting from the valence-band top, the study from r²SCAN+rVV10's energies, in the same gap, has (+1/0) at 2.75 eV. That study's energy at a charge of 0 isn't plain r²SCAN's, whose self-interaction tends to spread a carrier. The trapped electron's energy is taken from its orbital, as calculated in the same structure without that carrier. Not all of that study's levels are settled.", "At a charge of +1, it has 4 O at 1.89 to 1.97 Å. At a charge of 0, with one unpaired electron and 42% of the atoms' spin on one V, it has 4 O at 1.89 to 1.97 Å.", "At a charge of 0, HSE06 leaves a force of 0.7 eV/Å, net of any in the perfect cell, on an atom, so that state might gain up to some tenths of an eV by relaxing.", "The remaining notes are on the crystal's structure and ground state.", "The crystal lies 16 meV per atom above another structure of this formula, one from our own calculations in space group P4/n."]}, "run_times": {"this_property": ["Our DFT code, r²SCAN single point, 2 runs (14 atoms): 8 s (60 k-points) and 17 s (252 k-points) on 4 vCPUs.", "Our DFT code, r²SCAN single point with band energies (14 atoms, 60 k-points, bands at 137 k-points): 7 s on 16 vCPUs (AMD EPYC).", "Our DFT code, r²SCAN single point with band energies, 4 runs (14 atoms): from 6 s (60 k-points, bands at 10 k-points) to 11 s (108 k-points, bands at 4 k-points) on 4 vCPUs, summing to 37 s.", "Our DFT code, HSE06 single point with band energies (14 atoms, 72 k-points, bands at 6 k-points): 93 s on 16 vCPUs (AMD EPYC).", "Our DFT code, r²SCAN DFPT Γ-point phonons, permittivity and Born charges with their ground state (14 atoms, 96 k-points, further k-points of its own for the field's response): 23 s on 16 vCPUs (AMD EPYC).", "pydefect, finite-size charge corrections, 14 runs: 2 to 3 s each on 4 vCPUs, summing to 33 s.", "Its runs, timed or not, include those on the perfect crystal, and the semilocal search for the defect's structures."]}}